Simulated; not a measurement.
{"formula": "In2MoSbO8", "space_group": "Cmmm", "property": "effective masses", "method": {"name": "r²SCAN+U without spin–orbit coupling or phonons, as the bare bands' conductivity masses, averaged over each edge's carriers at 300 K", "program": "The DFT code and BoltzTraP2 26.3.1", "known_error": "We have no test on magnets, whose masses depend strongly on the functional and the U."}, "notes": ["A carrier's mass is the harmonic mean over directions.", "The distance to the next band is the least at one k-point, among the states within 0.1 eV of the edge.", "The masses are averaged over magnetic domains.", "Spin–orbit coupling on its heavy atoms can change the masses markedly.", "The moments are held in their order, which a real crystal may have lost at 300 K. Another order, even of nearly the same energy, can halve or double a heavy mass.", "These masses can depend strongly on the U, and with the same U two codes differed by a quarter in one of our tests. Real carriers in such a crystal may hop as small polarons, which are left out.", "The remaining notes are on the crystal's structure and ground state.", "The gap in r²SCAN+U may be too narrow, but a U on Mo or W can also open a gap in a crystal that is really a metal.", "r²SCAN+U can choose the wrong magnetic order, or give one to a crystal that really has none.", "A U can give moments to a compound with one d electron that really has none, as it does the metal SrVO₃, and VO₂, whose ions really pair."], "structure": {"cell": {"a": 6.654, "b": 6.857, "c": 6.404}, "sites": [["In", "4k", 0, 0, 0.2505], ["Mo", "2b", 0.5, 0, 0], ["Sb", "2c", 0.5, 0, 0.5], ["O", "4g", 0.2155, 0, 0], ["O", "4h", 0.2077, 0, 0.5], ["O", "8n", 0, 0.3176, 0.2501]], "relaxed_in": "r²SCAN+U (U = 2.7 eV on Mo)", "starting_structure": "a calculated one from the Alexandria database"}, "values": {"electron_mass_mₑ": 2.3, "electron_masses_by_direction_mₑ": {"along a": 1.7, "along c": 2.3, "along b": 3.3}, "electron_density_of_states_mass_mₑ": 3.1, "effective_density_of_conduction_states_at_300_K_per_cm3": 1.4e+20, "distance_to_the_next_conduction_band_of_its_spin_eV": 0.27, "hole_mass_mₑ": 1.7, "hole_masses_by_direction_mₑ": {"along c": 1.1, "along a": 1.6, "along b": 4.7}, "hole_density_of_states_mass_mₑ": 2.8, "effective_density_of_valence_states_at_300_K_per_cm3": 1.2e+20, "distance_to_the_next_valence_band_of_its_spin_eV": 0.18}, "ground_state": {"method": "r²SCAN+U", "program": "dft", "energy_above_hull_meV_per_atom": 6, "magnetic_order": "antiferromagnetic"}, "notes_on_the_results": {"notes": ["The magnetic cell is twice as large as the crystal's primitive cell. That folds the bands, so the next band can be the same one, brought from another wavevector."]}, "run_times": {"this_property": ["r²SCAN+U single point with band energies, 6 runs (24 atoms, 128 k-points, spin-polarised): from 17 s (bands at 2 k-points) to 97 s (bands at 320 k-points) on 16 vCPUs (AMD EPYC), summing to 5.5 min.", "BoltzTraP2, band interpolation and Boltzmann transport (24 atoms, 12 bands, 546 irreducible k-points): 9 s on 4 vCPUs (AMD EPYC).", "Together these used 89 vCPU-minutes."]}}